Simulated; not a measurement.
{"formula": "K2ScP2S7", "space_group": "P-1", "property": "refractive index and optical absorption", "method": {"name": "r²SCAN+rVV10 by independent particles, moved to HSE06's gap, without excitons, local fields, phonons or spin–orbit coupling", "program": "dft", "known_error": "In our tests on 54 crystals with direct gaps over 1.2 eV, it missed the refractive index measured below the gap by 3% on average, while Abbe numbers were about a quarter too high, and absorption near the edge was often only half the measured."}, "notes": ["Local fields, which are strong in a molecule or a molecular ion, would lower the index most along its bonds, and can halve the birefringence.", "The onsets share the error of HSE06's gap. In our tests on 150 semiconductors to which it gave 1 to 4 eV, HSE06 missed the measured gap by 0.3 eV on average, and was up to about 1 eV too narrow in ionic ones.", "Coordinates of k are in the reciprocal axes of the conventional cell.", "The remaining notes are on the crystal's structure and ground state.", "The gap in r²SCAN+rVV10 is typically 20 to 30% too narrow, by our tests."], "caution": "The crystal's structure or ground state is in some doubt; see the notes after the results.", "structure": {"cell": {"a": 6.434, "b": 8.708, "c": 11.736, "alpha": 79.66, "beta": 74.67, "gamma": 69.25}, "sites": [["K", "2i", 0.072, 0.1402, 0.3371], ["K", "2i", 0.1253, 0.2172, 0.9296], ["Sc", "2i", 0.3954, 0.5271, 0.3364], ["P", "2i", 0.307, 0.273, 0.5831], ["P", "2i", 0.4843, 0.6059, 0.9272], ["S", "2i", 0.0232, 0.2039, 0.6436], ["S", "2i", 0.2086, 0.4618, 0.1885], ["S", "2i", 0.2253, 0.5258, 0.5676], ["S", "2i", 0.2549, 0.5871, 0.8443], ["S", "2i", 0.3994, 0.8166, 0.9985], ["S", "2i", 0.4764, 0.2113, 0.4161], ["S", "2i", 0.4843, 0.8069, 0.2987]], "relaxed_in": "r²SCAN+rVV10", "starting_structure": "a guess, made by putting other elements into another crystal's structure, and relaxing or resizing it with learned potentials"}, "values": {"refractive_index_at_long_wavelengths": 2.17, "electronic_permittivity": 4.71, "refractive_index_at_589_nm": 2.27, "refractive_index_at_589_nm_by_polarisation": {"at 41° from b": 2.18, "at 52° from c": 2.3, "at 40° from a": 2.33}, "birefringence_at_long_wavelengths": 0.119, "birefringence_at_589_nm": 0.141, "abbe_number": 15, "onset_of_direct_absorption_at_1_per_μm_eV": 3.34, "onset_above_band_gap_eV": 0.1, "onset_of_direct_absorption_at_10_per_μm_eV": 3.65, "direct_absorption_at_589_nm_per_μm": 0, "efficiency_of_an_ideal_solar_cell_0.5_μm_thick_by_direct_absorption_percent": 2.0}, "ground_state": {"method": "r²SCAN+rVV10", "program": "dft", "energy_above_hull_meV_per_atom": 0, "magnetic_order": "none"}, "notes_on_the_results": {"notes": ["Every transition is moved up by 0.80 eV, which makes the least direct gap 3.28 eV, as in HSE06. The band gap in HSE06 is 3.24 eV, and without phonons nothing is absorbed between the two.", "The transition across r²SCAN+rVV10's least direct gap, at a point near k = (0.11, 0.3, 0.55), is forbidden or nearly so: its Kane energy 2|p|²/m is under 0.01 eV. The first transition at that point whose mean Kane energy is 1 eV or more lies 1.73 eV higher.", "Some polarisation reaches 1 per μm at 3.30 eV, and at 3.53 eV all of them do, a spread of 0.24 eV. The first polarisation lies at 20° from a and the last at 26° from b, 84° apart.", "Up to 10 eV, the mean ε₂, smoothed by 0.1 eV, has a peak of 6.1 at 5.6 eV.", "The remaining notes are on the crystal's structure and ground state.", "The crystal's relaxation moved far from the starting structure.", "The crystal's relaxation began in space group P1 with 24 atoms in the primitive cell, and ended within 0.03 Å of the higher symmetry of space group P-1."]}, "run_times": {"this_property": ["HSE06 single point with band energies (24 atoms, 18 k-points, bands at 9 k-points): 53 s on 32 vCPUs (Intel Xeon).", "r²SCAN+rVV10 single point with independent-particle optics (24 atoms, 32 k-points, 199 bands, k·p interpolation between the k-points): 53 s on 16 vCPUs (Intel Xeon).", "r²SCAN+rVV10 single point with independent-particle optics (24 atoms, 32 k-points, 1 k-point for the optics, 52 empty bands): 24 s on 16 vCPUs (AMD EPYC).", "Together these used 49 vCPU-minutes."]}}